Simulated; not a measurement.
{"formula": "KLi3Np2S6", "space_group": "C2/m", "property": "Mössbauer parameters", "of": {"nucleus": "237Np"}, "method": {"name": "r²SCAN", "program": "dft", "known_error": "In our tests its isomer shifts missed 6 measured ones by 6 mm/s on average, of a range of 92."}, "notes": ["The parameters are for atoms at rest. They are calculated with harder PAW data than usual. Velocities are for the γ ray of 59.54 keV. The coupling is eQVzz, for the ground level's tabulated quadrupole moment Q of +3886 mb (Stone, IAEA, INDC(NDS)-0833, 2021).", "The isomer shift is against NpAl₂, from the density at the nucleus by a straight line that is fitted to the measured shifts of 6 sites. So few sites, of which only one is in a metal, make the known error itself unsure. The one of Np(VI) was missed by 16 mm/s when it was left out of the fit. We haven't compared this nucleus's calculated couplings with measured ones.", "Spin–orbit coupling is left out, which can move the gradients at and beside Np. In our tests it moved some heavy elements' by next to nothing, and Bi's in Bi₂Se₃ by over half.", "The gradients are those of the magnetic state, whose order, uneven filling of the orbitals or slight distortion can give a site a gradient or an asymmetry that the structure's symmetry forbids.", "The remaining notes are on the crystal's structure and ground state.", "A partly filled 5f shell has several states in r²SCAN, and a calculation can end in one that is up to 0.1 eV per atom above the lowest, with another gap and another ranking of the magnetic orders.", "The ground state's moments on neptunium are the spins alone, without the orbital moments that spin–orbit coupling brings. The real moments on neptunium, and their order, may be quite different, or they may vanish.", "r²SCAN puts the filled 5f levels of neptunium too high and the empty ones too low, so the real gap may be much wider than r²SCAN's.", "With spin–orbit coupling a gap in r²SCAN is usually too narrow, so it needn't be nearer the real one than the gap without.", "r²SCAN can choose the wrong magnetic order, or give one to a crystal that really has none."], "structure": {"cell": {"a": 15.968, "b": 4.035, "c": 8.982, "beta": 99.46}, "sites": [["K", "2a", 0, 0, 0], ["Li", "2c", 0, 0, 0.5], ["Li", "4i", 0.3489, 0, 0.2646], ["Np", "4i", 0.3355, 0, 0.6653], ["S", "4i", 0.163, 0, 0.5527], ["S", "4i", 0.1941, 0, 0.1565], ["S", "4i", 0.4976, 0, 0.7204]], "relaxed_in": "r²SCAN", "starting_structure": "a calculated one from the Alexandria database"}, "values": {"sites": {"Np": {"isomer_shift_mm_per_s": -4, "quadrupole_coupling_mm_per_s": null}}}, "ground_state": {"method": "r²SCAN", "program": "dft", "energy_above_hull_meV_per_atom": 75, "magnetic_order": "antiferromagnetic"}, "notes_on_the_results": {"notes": ["At Np the calculation gives a quadrupole coupling eQVzz of +31.50 mm/s, from Vzz = +16.1 at 73° to its shortest bond (to S) and η = 0.10, with Vzz in 10²¹ V/m².", "No quadrupole coupling is given as a value, since the f shell may be partly filled, and this calculation can't be relied on for which of its orbitals are filled.", "No hyperfine field is given, since at Np it usually comes mostly from the 5f electrons' orbital moment, which needs spin–orbit coupling."]}, "run_times": {"this_property": ["r²SCAN single point with electric field gradients (24 atoms, 80 k-points, spin-polarised, 800 eV cutoff): 7.0 min on 16 vCPUs (Intel Xeon)."]}}